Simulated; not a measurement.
{"formula": "Al2VF9", "space_group": "P-3m1", "property": "relaxed structure and formation energy", "method": {"name": "r²SCAN+U (U = 1 eV on V)", "program": "dft", "known_error": "On oxides and halides with a U in our tests, it missed measured formation enthalpies by 0.03 eV per atom and volumes by 1% on average. Its competing phases and elements may have used any of our builds. Put on one zero, their energies agreed within 0.13 meV per atom in nine of ten, but about one magnetic run in fifty ended in another state."}, "notes": ["A learned potential took the relaxation's first steps, and DFT finished it. No distortion of lower symmetry was looked for, except any that an order of spins or orbitals brings, so the crystal may be unstable against one.", "The hull is built from a list of measured and predicted phases of these elements, in the same method. Most of those were relaxed by a learned potential and then loosely by DFT, which in a few left the potential's cell as it was.", "The energies of the metals with a U, and of O₂, F₂ and Cl₂, each have a shift that is fitted to measured formation enthalpies.", "In our tests on fluorides of Cr and Co, the method favoured the metal's higher valence by about 0.2 eV per metal atom, which bears on the energy above the hull.", "A label such as F1 counts that element's sites, in the structure's order.", "The formation energy is relative to fcc Al, V's fitted energy and F₂'s fitted energy.", "Our list of phases has no other structure of this formula, so none was compared.", "In our tests on five chlorides and bromides, the gap in r²SCAN with a U was up to 1.5 eV too narrow. We have tested no fluoride, whose gap may be several eV too narrow.", "r²SCAN+U can choose the wrong magnetic order, or give one to a crystal that really has none."], "caution": "Some of these results are doubtful; see the notes after them.", "values": {"formation_energy_eV_per_atom": -3.633, "energy_above_hull_meV_per_atom": 22, "band_gap_eV": 1.78, "gap_is_direct": false, "least_direct_gap_eV": 1.89, "density_g_per_cm3": 3.04, "volume_Å3_per_atom": 12.56, "magnetic_order": "ferromagnetic", "kind_of_order_is_decided_in_this_method": false, "net_moment_μB_per_formula_unit": 2.0, "dimensions_of_bonding": 3, "is_polar": false, "nearest_neighbours_Å": {"Al–F": 1.8, "V–F": 1.93}, "neighbours": {"Al": "6 F (3 at 1.80 and 3 at 1.81 Å) [AlF₆ octahedron]", "V": "6 F at 1.93 Å [VF₆ octahedron]", "F1": "2 Al at 1.81 Å (180° apart)", "F2": "1 Al at 1.80 Å and 1 V at 1.93 Å (Al–F–V 180°)"}, "shortest_distances_of_other_pairs_Å": {"Al–Al": 3.62, "Al–V": 3.72}, "lowest_mixture_of_other_formulas": [{"formula": "AlF3", "space_group": "R-3c", "share_of_atoms": 0.667, "formation_energy_eV_per_atom": -3.886, "structure_is_from": "the Materials Project"}, {"formula": "VF3", "space_group": "R-3c", "share_of_atoms": 0.333, "formation_energy_eV_per_atom": -3.192}], "energy_above_that_mixture_meV_per_atom": 22}, "structure": {"cell": {"a": 5.207, "c": 6.418}, "sites": [["Al", "2d", "1/3", "2/3", 0.3427], ["V", "1a", 0, 0, 0], ["F", "3f", 0.5, 0, 0.5], ["F", "6i", 0.1723, 0.8277, 0.178]], "relaxed_in": "r²SCAN+U (U = 1 eV on V)", "before_relaxation": {"source": "a calculated one, made by putting other elements into a structure from the Materials Project or the Crystallography Open Database and relaxing it with the learned potential PET-OMat", "space_group": "P-3m1", "cell": {"a": 5.278, "c": 6.531}, "sites": [["Al", "2d", "1/3", "2/3", 0.3428], ["V", "1a", 0, 0, 0], ["F", "3f", 0.5, 0, 0.5], ["F", "6i", 0.1728, 0.8272, 0.179]]}}, "notes_on_the_results": {"notes": ["The lowest orders that were compared lie within 1 meV per magnetic atom of each other, so in this method the crystal would order only below about 10 K, if at all, unless other pairs of spins couple more strongly.", "Through its 6 F, Al shares corners with 3 Al (Al–F–Al 180°) and 3 V. Through its 6 F, V shares corners with 6 Al.", "The magnetic order is undecided, since the lowest states are too close to rank with confidence.", "The gap depends on the order: in r²SCAN+U and on the same k-points, another state, with opposed spins and no net moment, has a gap that is 0.10 eV wider.", "Occupations of the d shells' natural orbitals, out of 1 for each spin, with U = 1 eV on V: V, majority 0.99 × 2, 0.18 × 2, 0.11 and minority 0.16 × 2, 0.09, 0.07 × 2.", "The electrons with a U may settle in several states, and this is the lowest that a search found in this cell. The orbitals with a U have less symmetry than the starting structure, and the atoms were free to follow.", "The band gap is indirect, from L to Γ. Both edges of the gap belong to the majority spin. The least direct gap within one spin lies at L."]}, "run_times": {"relaxation_and_ground_state": ["r²SCAN+U single point, 9 runs: from 5 s to 22 s (both of those: 12 atoms, 72 k-points, spin-polarised) on 4 vCPUs, summing to 1.8 min.", "r²SCAN+U single point (24 atoms, 32 k-points, spin-polarised, light settings): 9 s on 16 vCPUs (AMD EPYC).", "r²SCAN+U search for the lowest filling of the orbitals, 2 runs (12 atoms, 18 k-points, spin-polarised, light settings): 4 to 42 s each on 4 vCPUs.", "r²SCAN+U relaxation, 3 runs (spin-polarised): from 12 s (12 atoms, 240 k-points, 2 steps) to 23 s (24 atoms, 128 k-points, 2 steps) on 16 vCPUs, summing to 48 s.", "r²SCAN+U relaxation (12 atoms, 60 k-points, spin-polarised, 4 steps): 14 s on 4 vCPUs (Intel Xeon 6975P-C).", "r²SCAN+U relaxation (12 atoms, 256 k-points, spin-polarised, 2 steps): 4 s on one H100 GPU.", "r²SCAN+U single point with band energies (12 atoms, 256 k-points, bands at 129 k-points, spin-polarised): 57 s on 4 vCPUs (Intel Xeon Platinum 8488C).", "r²SCAN+U single point with band energies (12 atoms, 256 k-points, bands at 58 k-points, spin-polarised): 7 s on 16 vCPUs (AMD EPYC).", "Together these used 32 vCPU-minutes and 4 s of an H100."]}}